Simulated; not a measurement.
{"formula": "Mg2Fe3Ge", "space_group": "P6_3/mmc", "property": "relaxed structure and formation energy", "method": {"name": "r²SCAN", "program": "dft", "known_error": "On magnetic metals in our tests, it missed measured formation enthalpies by 0.08 eV per atom and volumes by 2% on average. Its competing phases and elements may have used any of our builds. Put on one zero, their energies agreed within 0.13 meV per atom in nine of ten, but about one magnetic run in fifty ended in another state."}, "notes": ["A learned potential took the relaxation's first steps, and DFT finished it. No distortion of lower symmetry was looked for, except any that an order of spins or orbitals brings, so the crystal may be unstable against one.", "The hull is built from a list of measured and predicted phases of these elements, in the same method. Most of those were relaxed by a learned potential and then loosely by DFT, which in a few left the potential's cell as it was.", "In our tests the cohesive energies of 22 transition metals missed by 0.4 eV per atom on average, and a compound carries its elements' errors in proportion.", "The states at the Fermi level are averaged over about 0.1 eV.", "The formation energy is relative to hcp Mg, ferromagnetic bcc Fe and diamond Ge.", "Our list of phases has no other structure of this formula, so none was compared.", "r²SCAN puts the magnetic metals Cr, Fe and Co too low in energy beside many of their compounds, so one that has been made can seem unstable, most of all where that element is among its competing phases. In our tests, the formation energies of CoSb, Co₂P, Zr₂Co, HfCo₂, FeGe, FeSi and Cr₃Si lay about 0.1 to 0.2 eV per atom above measured ones, but those of Pt's alloys with Cr or Fe (CrPt₃, FePt, FePt₃ and Fe₃Pt) lay about as far below.", "r²SCAN can give a metal moments that are too large, or that the real one lacks, and can choose the wrong order."], "structure": {"cell": {"a": 5.05, "c": 8.157}, "sites": [["Mg", "4f", "1/3", "2/3", 0.0626], ["Fe", "6h", 0.8344, 0.6688, 0.25], ["Ge", "2a", 0, 0, 0]], "relaxed_in": "r²SCAN", "before_relaxation": {"source": "a calculated one from the Alexandria database", "space_group": "P6_3/mmc", "cell": {"a": 5.013, "c": 7.913}, "sites": [["Mg", "4f", "1/3", "2/3", 0.0656], ["Fe", "6h", 0.8271, 0.6542, 0.25], ["Ge", "2a", 0, 0, 0]]}}, "values": {"formation_energy_eV_per_atom": -0.029, "energy_above_hull_meV_per_atom": 146, "cohesive_energy_eV_per_atom": 3.58, "band_gap_eV": 0.0, "states_at_fermi_level_per_eV_per_atom": 0.49, "unenhanced_sommerfeld_coefficient_mJ_per_K2_per_mol_of_atoms": 1.16, "density_g_per_cm3": 5.32, "volume_Å3_per_atom": 15.01, "magnetic_order": "antiferromagnetic", "kind_of_order_is_decided_in_this_method": true, "net_moment_μB_per_formula_unit": 0.0, "dimensions_of_bonding": 3, "is_polar": false, "nearest_neighbours_Å": {"Fe–Ge": 2.5, "Mg–Fe": 2.94}, "neighbours": {"Mg": "9 Fe (3 at 2.94 and 6 at 2.95 Å), 3 Ge at 2.96 Å and 4 Mg (1 at 3.06 and 3 at 3.09 Å)", "Fe": "2 Ge at 2.50 Å, 4 Fe (2 at 2.51 and 2 at 2.54 Å) and 6 Mg (2 at 2.94 and 4 at 2.95 Å)", "Ge": "6 Fe at 2.50 Å and 6 Mg at 2.96 Å [icosahedron]"}, "lowest_mixture_of_other_formulas": [{"formula": "Mg2Ge", "space_group": "Fm-3m", "share_of_atoms": 0.5, "formation_energy_eV_per_atom": -0.351, "structure_is_from": "the Materials Project"}, {"formula": "Fe", "share_of_atoms": 0.5}], "energy_above_that_mixture_meV_per_atom": 146}, "run_times": {"relaxation_and_ground_state": ["The learned potential PET-OMat, first guess at the structure, which DFT may not use (12 atoms): 10 s on 4 vCPUs (Intel Xeon).", "r²SCAN single point, 5 runs (12 atoms): from 10 s (75 k-points, spin-polarised) to 37 s (320 k-points, spin-polarised, light settings) on 4 vCPUs (Intel Xeon), summing to 2.1 min.", "r²SCAN single point, 14 runs (spin-polarised): from 9 s (12 atoms, 320 k-points, light settings) to 48 s (24 atoms, 300 k-points) on 16 vCPUs, summing to 4.4 min.", "r²SCAN relaxation, 3 runs (spin-polarised, 6 steps): from 11 s (12 atoms, 320 k-points) to 39 s (24 atoms, 120 k-points) on 16 vCPUs, summing to 64 s.", "r²SCAN single point with band energies (12 atoms, 600 k-points, bands at 125 k-points, spin-polarised): 32 s on 16 vCPUs (Intel Xeon).", "Together these used 1.7 vCPU-hours."]}}